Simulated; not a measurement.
{"formula": "Pt9AuSn2", "space_group": "P4/mmm", "property": "Mössbauer parameters", "of": {"nucleus": "197Au"}, "method": {"name": "r²SCAN", "program": "dft", "known_error": "Those of linear gold(I) were 11 to 38% too small, and those of square-planar gold(III) up to 1.9 mm/s off, most of all where the measured one is near zero."}, "notes": ["Spin–orbit coupling is left out, which can move the gradients at and beside Pt, Au and Sn. In our tests it moved some heavy elements' by next to nothing, and Bi's in Bi₂Se₃ by over half."], "caution": "Some of these results are doubtful; see the notes after them.", "structure": {"cell": {"a": 3.996, "c": 12.125}, "sites": [["Pt", "1a", 0, 0, 0], ["Pt", "2e", 0, 0.5, 0.5], ["Pt", "2g", 0, 0, 0.3358], ["Pt", "4i", 0, 0.5, 0.1677], ["Au", "1c", 0.5, 0.5, 0], ["Sn", "2h", 0.5, 0.5, 0.3278]], "relaxed_in": "r²SCAN", "starting_structure": "a calculated one from the Alexandria database"}, "values": {"sites": {"Au": {"isomer_shift_mm_per_s": null, "quadrupole_splitting_mm_per_s": 0.07}}}, "ground_state": {"method": "r²SCAN", "program": "dft", "energy_above_hull_meV_per_atom": 33, "magnetic_order": "none"}, "notes_on_the_results": {"notes": ["The parameters are for atoms at rest. Velocities are for the γ ray of 77.3 keV. The splitting has the sign of eQVzz, for the ground level's tabulated quadrupole moment Q of +547 mb (Stone, IAEA, INDC(NDS)-0833, 2021).", "At Au the isomer shift comes out as −0.07 mm/s.", "At Au, a coarser mesh of k-points changes the quadrupole splitting by 0.05 mm/s.", "So its gradient, in 10²¹ V/m², isn't given as a value: Vzz = +0.64 along c and η = 0.", "By Löwdin's projections in the DFT code, Au's d orbitals hold 9.67 electrons, and dxy + dx²−y² − (dxz + dyz)/2 − dz² is −0.03, with z along the axis of Vzz. These counts move charge from anions to cations, so they compare only between sites with like neighbours, and to about 0.03 electron. A positive imbalance makes Vzz more positive, but uneven p orbitals, which aren't counted, often outweigh it.", "The isomer shift is against a source in Pt, from the density at the nucleus by a straight line that is fitted to the measured shifts of 12 sites. It misses those by nearly a fifth of their range, so the shift isn't given as a value."]}, "run_times": {"this_property": ["r²SCAN single point with electric field gradients (12 atoms, 968 k-points): 40 s on 4 vCPUs (Intel Xeon).", "r²SCAN single point with electric field gradients on a coarser k-mesh as a check (12 atoms, 486 k-points): 59 s on 4 vCPUs (Intel Xeon).", "r²SCAN single point (12 atoms, 486 k-points): 51 s on 4 vCPUs (Intel Xeon).", "Together these used 10 vCPU-minutes."]}}